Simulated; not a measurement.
{"property": "capture of carriers at a defect's level", "host": "wurtzite AlN", "formula": "AlN", "space_group": "P6_3mc", "defect": "B on a site of Al next to a vacancy of Al", "symbol": "B_Al–v_Al", "level": "(0/-1)", "series": ["Capture at the levels of B_Al–v_Al in wurtzite AlN", "Capture at the (0/-1) level of B_Al in wurtzite AlN, alone and with a neighbouring defect", "Capture at the (0/-1) level of v_Al in wurtzite AlN, alone and with a neighbouring defect"], "method": "Every value is calculated by DFT, and not measured, in our plane-wave PAW DFT code. Each is under its method's name: the screened hybrid HSE06; DD-r²SCAN, which is r²SCAN with a share of 1/ε∞ = 0.236 of unscreened exact exchange; the middle-range hybrid HISS; or plain r²SCAN, whose gap is too narrow. The cell has 160 sites, on r²SCAN's lattice, with one mean-value k-point and smooth cutoffs centred on 480 eV (HSE06 and HISS) and 510 eV (DD-r²SCAN and r²SCAN). Each charge's start came from a search of many sites, shapes and spins in r²SCAN and HSE06, on an earlier build. HSE06 relaxed those starts. To find two states that a downhill path joins, one charge's structure is then given the other charge and relaxed. Each method relaxed both states at those spins, and followed each along the line through the minima, with closed shells kept unpolarised. Lower electronic states were searched for at both minima's structures, and not at the other points. The points take a looser SCF tolerance than the default, which moved a test's energy by under 0.2 meV. Where the carrier leaves its orbital on the defect, the difference of the two curves is extended as a straight line. Levels have Kumagai and Oba's correction (Phys. Rev. B 89, 195205), and count from that method's own band edges. The ions beyond the cell are added, as a second vibration that a point charge displaces, to the relaxation energies, Huang–Rhys factors, light, barriers and cross-sections. Cross-sections follow Alkauskas, Yan and Van de Walle (Phys. Rev. B 90, 075202), on each method's anharmonic curves. All take HSE06's electron–phonon coupling with the bands within 26 meV of the edge, uncorrected for the cell's charge, and a point charge's Sommerfeld factor at HSE06's harmonic mean mass. That analysis is by our own code. There is no spin–orbit coupling, dispersion term, vibrational entropy or narrowing of the gap by vibrations.", "lab_check": {"result": "This kind missed most of the marks that were set before it was compared with measurements. Only its levels passed. The figures are HSE06's, mostly for Si, Ge and GaN, and no gate oxide or silicon nitride was checked.", "levels": "Passed in HSE06 and DD-r²SCAN, and missed in the other two. 55 of 57 were found, and missed by 0.13 eV on average (10% of the gap), and by up to 0.67. DD-r²SCAN's missed by 0.13, HISS's by 0.18 and r²SCAN's by 0.28. Differences within a host missed by 0.14 eV, which is 90% of their mean size, though those over 0.2 eV had the right sign in 93% of pairs. The only three in oxides (Ga₂O₃ and ZnO) were all about 0.4 eV too shallow (34 to 71% of their depth). HSE06's gaps of GaN and AlN are 8% too narrow, and the other hybrids' 5 to 16% too wide. Oxides' gaps may be further off.", "relaxation_energies": "Missed. 20 were too large by 0.17 eV on average (53% of the measured mean), as an offset and not a factor, and the other hybrids' were larger still. In GaN about 0.07 eV of that comes from how the measured ones are defined. Changes within a host were good to 28%, and those over 0.1 eV had the right sign in 96% of pairs. Ten phonon energies were 37% too low, largely as they leave out the ions beyond the cell.", "light": "Missed. All 16 energies were too low, by 0.45 eV on average (17%; DD-r²SCAN's missed by 12% and HISS's by 11%) and by up to 1.3 in ZnO, though changes over 0.2 eV within a host all had the right sign. Ten widths in GaN were within 11% on average, but their order was unreliable.", "cross_sections": "Missed badly. 30 of 44 got a value. The 16 that release under three times their relaxation energy were off by a median factor of 10, and by up to 10⁵. The other 14 were off by a median factor of about 6,000, and by up to 10¹⁰ or more, nearly all too low, as were all 7 at attractive centres.", "barriers": "Missed. The cross-sections' own had a value for only 11, which missed by 0.02 eV on average, or as much as their size. Of the 16 classical barriers on the curves, 8 were under 0.1 eV, and the rest were 0.12 to 2.3 eV. So a high barrier or a small cross-section here doesn't show that the real capture is slow."}, "known_error": "A random sample, of 69 levels of 25 defects, was repeated in HSE06 in a cell about twice as large, at one k-point. In gaps over 2 eV the levels moved by 0.3% of the gap on average, the relaxation energies by 1.5% of their mean and the barriers by 5% of theirs. In narrower gaps those were 1.3%, 7% and 27%, the last mostly in a few cases. Cross-sections typically moved under twofold, but at worst by over 10⁵ (in Ge). By the later, fuller set of those repeats, about one in nine distances between the minima, and one in seven Huang–Rhys factors, moved by 10% or more. Searching 26 crossings in all coordinates changed their barriers by about 20% of their mean, and lowered 5 by over 0.1 eV. In a small cell, VASP's HSE06 repeated 172 sums of the two relaxation energies to 0.3% of their mean in the wider gaps, and to 0.5% in the narrower. In one more it ended in another electronic state, and was 55% higher. A barrier that rests on an extended curve is rough. Searching 61 defects again, with three times the random moves, found a lower state at 7 of their 183 stable charges (4%).", "definitions": "Q is the mass-weighted distance along the straight line from the higher charge's minimum (x = 0) to the lower's (x = 1). A charge's relaxation energy is its energy at the other's structure above its own minimum. Its phonon energy is from the cell's curvature along Q about that minimum, and its Huang–Rhys factor counts the phonons in its relaxation. A barrier on the curves is the least classical energy at which the two states meet, with the carrier at its band's edge. Tunnelling or a crossing off the line can make a real activation energy far lower, and a repulsive centre's field adds to it. Marcus's is (released − λ)²/4λ, for the mean relaxation energy λ, where the two are within twofold. A capture is inverted if it releases more than the final charge's relaxation energy. Light's energies are vertical ones, between the level and that band's edge. They're given where they lie in the gap and both charges keep the carrier on the defect, and don't show that it glows. A width is at half height, for a Gaussian. It takes one vibration along the line for all those in the cell, and so is narrower than they would give wherever soft and stiff ones both take part. A cross-section is for direct capture by many phonons alone, into one final structure, and is the coefficient over √(3kT/m), with the density-of-states mass. It leaves out capture through excited or hydrogen-like states, other vibrations, Auger capture and light, so a real one can be far larger. The carrier is taken to be in its band, though many oxides trap holes by themselves. A host's atom between the sites, with an empty site beside it, has sometimes just swung aside by about 1 Å, with its bonds whole. A small v is a vacancy.", "notes_with_values_in_HSE06_unless_they_name_another_method": ["Some of these results are doubtful; see the notes after them."], "band_gap_eV": {"HSE06": 5.59, "DD-r²SCAN": 6.65, "HISS": 6.62, "r²SCAN": 4.91}, "level_above_valence_band_eV": {"HSE06": 1.95, "DD-r²SCAN": 2.48, "HISS": 2.41, "r²SCAN": 1.49}, "distance_between_the_minima_u½Å": {"HSE06": 1.08, "DD-r²SCAN": 1.2, "HISS": 1.25, "r²SCAN": 0.89}, "longest_move_of_an_atom_Å": {"HSE06": 0.09, "DD-r²SCAN": 0.11, "HISS": 0.12, "r²SCAN": 0.07}, "part_of_each_relaxation_energy_from_ions_beyond_the_cell_eV": 0.2, "states": [{"charge": 0, "net_spin_μB": 3, "structure_in_HSE06": "One B lies on a 4-fold site of Al, with 4 N at 1.59 to 1.66 Å. A 4-fold site of Al is empty, 3.18 Å from the B.", "relaxation_energy_eV": {"HSE06": 0.61, "DD-r²SCAN": 0.71, "HISS": 0.81, "r²SCAN": 0.51}, "phonon_energy_meV": {"HSE06": 54, "DD-r²SCAN": 57, "HISS": 59, "r²SCAN": 56}, "Huang_Rhys_factor": {"HSE06": 9.4, "DD-r²SCAN": 11.0, "HISS": 12.0, "r²SCAN": 7.3}}, {"charge": -1, "net_spin_μB": 2, "structure_in_HSE06": "One B lies on a 4-fold site of Al, with 4 N at 1.59 to 1.67 Å. A 4-fold site of Al is empty, 3.18 Å from the B.", "relaxation_energy_eV": {"HSE06": 0.65, "DD-r²SCAN": 0.78, "HISS": 0.87, "r²SCAN": 0.52}, "phonon_energy_meV": {"HSE06": 61, "DD-r²SCAN": 61, "HISS": 62, "r²SCAN": 63}, "Huang_Rhys_factor": {"HSE06": 9.3, "DD-r²SCAN": 11.0, "HISS": 13.0, "r²SCAN": 6.8}}], "electron_capture": {"reaction": "B_Al–v_Al(0) + e⁻ → B_Al–v_Al(-1)", "centre": "neutral", "energy_released_eV": {"HSE06": 3.64, "DD-r²SCAN": 4.17, "HISS": 4.21, "r²SCAN": 3.42}, "barrier_rests_on_an_extended_curve_in": "HSE06, DD-r²SCAN, HISS and r²SCAN", "barrier_on_the_curves_eV": {"HSE06": "over 2.5", "DD-r²SCAN": "over 2.5", "HISS": "over 2.5", "r²SCAN": "over 2.5"}, "Marcus's_barrier_eV": {"HSE06": "over 2.5", "DD-r²SCAN": "over 2.5", "HISS": "over 2.5", "r²SCAN": "over 2.5"}, "emitted_light_eV": {"HSE06": 2.99, "DD-r²SCAN": 3.39, "HISS": 3.34, "r²SCAN": 2.9}, "its_width_at_0_K_eV": {"HSE06": 0.48, "DD-r²SCAN": 0.53, "HISS": 0.58, "r²SCAN": 0.45}, "absorbed_light_that_frees_the_carrier_eV": {"HSE06": 4.25, "DD-r²SCAN": 4.88, "HISS": 5.02, "r²SCAN": 3.93}, "doubts_on_the_cross_section": "In HSE06 the capture releases over three times its relaxation energy, where one vibration gives far too little, and other routes usually take over.", "direct_multiphonon_cross_section_at_300_K_cm²": {"HSE06": "under 1e-24", "DD-r²SCAN": "under 1e-24", "HISS": "under 1e-24", "r²SCAN": "under 1e-24"}, "in_HSE06": {"coupling_eV_per_u½Å": 0.0061, "coupling_taken_at": "B_Al–v_Al(-1)", "Sommerfeld_factor_at_300_K": 1.0}}, "hole_capture": {"reaction": "B_Al–v_Al(-1) + h⁺ → B_Al–v_Al(0)", "centre": "attractive", "energy_released_eV": {"HSE06": 1.95, "DD-r²SCAN": 2.48, "HISS": 2.41, "r²SCAN": 1.49}, "barrier_rests_on_an_extended_curve_in": "DD-r²SCAN and HISS", "barrier_on_the_curves_eV": {"DD-r²SCAN": "1.6 to 2.5, by where the extension begins"}, "Marcus's_barrier_eV": {"HSE06": 0.69, "DD-r²SCAN": 1.01, "HISS": 0.73, "r²SCAN": 0.46}, "emitted_light_eV": {"HSE06": 1.34, "DD-r²SCAN": 1.77, "HISS": 1.6, "r²SCAN": 0.97}, "its_width_at_0_K_eV": {"HSE06": 0.49, "DD-r²SCAN": 0.47, "HISS": 0.49, "r²SCAN": 0.47}, "absorbed_light_that_frees_the_carrier_eV": {"HSE06": 2.61, "DD-r²SCAN": 3.26, "HISS": 3.28, "r²SCAN": 2.0}, "doubts_on_the_cross_section": "In HSE06 the capture releases over three times its relaxation energy, where one vibration gives far too little, and other routes usually take over. An attractive centre often captures much faster through its hydrogen-like states.", "direct_multiphonon_cross_section_at_300_K_cm²": {"HSE06": 6e-19, "HISS": 3.1e-20, "r²SCAN": 4.6e-17}, "its_range_among_the_hybrids_in_decades": 1.3, "in_HSE06": {"coupling_eV_per_u½Å": 0.033, "coupling_taken_at": "B_Al–v_Al(0)", "Sommerfeld_factor_at_300_K": 16.0, "coefficient_at_300_K_cm³_per_s": 5.6e-12, "cross_section_cm²": {"150 K": 7.5e-19, "450 K": 9.1e-19}, "its_activation_energy_near_300_K_eV": 0.01}}, "agreement_between_methods": {"the_level_lies": {"in the gap's lower half": "HSE06, DD-r²SCAN, HISS and r²SCAN"}, "the_lower_barrier_on_the_curves_is": {"the hole's": "HSE06, HISS and r²SCAN"}, "the_electron's_capture_is": {"inverted": "HSE06, DD-r²SCAN, HISS and r²SCAN"}, "the_hole's_capture_is": {"inverted": "HSE06, DD-r²SCAN, HISS and r²SCAN"}, "range_of_λ_among_the_hybrids_as_percent_of_its_mean": 28}, "atoms_in_HSE06": {"orbital_that_takes_the_carrier": "By Löwdin's projections at x = 0.5 and one k-point, which can make like atoms differ, it has 48% on N7 (mostly p) and 30% on N5 (mostly p), and 3% on the half of the atoms that is furthest from the defect.", "bonds_and_near_distances_that_change_most_Å_from_0_to_-1": ["N5–N6 3.321 → 3.421", "Al3–N7 1.881 → 1.802", "Al5–N7 1.864 → 1.800", "Al4–N7 1.863 → 1.799", "N1–N5 3.412 → 3.473", "N7–N5 3.336 → 3.387", "Al2–N5 1.846 → 1.800", "Al1–N5 1.847 → 1.801", "Al6–N8 1.925 → 1.964"], "shortest_distances_between_a_vacancy's_neighbours_Å": ["N–N 3.34 → 3.39 (3.07 in the perfect crystal)", "N–N 3.32 → 3.42 (3.07 in the perfect crystal)", "N–N 3.44 → 3.44 (3.11 in the perfect crystal)", "N–N 3.41 → 3.47 (3.07 in the perfect crystal)", "N–N 3.52 → 3.55 (3.11 in the perfect crystal)", "N–N 3.77 → 3.73 (3.11 in the perfect crystal)"], "columns": "atom | place at x = 0, in Å from the defect's middle | move to x = 1, in Å | moments at x = 0 and 1, in μB | Bader charges likewise", "nearest_atoms": ["B1 | -1.59 0.00 0.02 | 0.00 0.00 0.01 | 0.02 0.02 | 2.19 2.19", "N1 | -0.43 -0.89 -0.59 | -0.01 0.00 0.00 | 0.69 0.71 | -1.74 -1.72", "N2 | -1.54 0.00 1.67 | 0.00 0.00 0.00 | 0.00 0.00 | -2.40 -2.40", "N3 | -1.54 1.57 -0.54 | 0.00 0.00 0.00 | 0.00 0.01 | -2.39 -2.39", "N4 | -2.93 -0.80 -0.54 | 0.01 0.00 0.00 | 0.07 0.07 | -2.34 -2.34", "N5 | 1.60 0.00 2.00 | -0.03 0.01 0.08 | 0.38 0.07 | -2.11 -2.37", "N6 | 1.60 1.98 -0.67 | -0.01 0.04 -0.02 | 0.64 0.71 | -1.85 -1.78", "N7 | 3.34 -1.00 -0.67 | -0.04 0.02 0.01 | 0.62 0.04 | -1.87 -2.39", "Al1 | 0.02 -0.88 2.38 | 0.02 0.01 0.03 | 0.02 0.01 | 2.48 2.48", "Al2 | 1.60 1.79 2.45 | -0.01 -0.02 0.03 | 0.01 0.00 | 2.48 2.48", "Al3 | 3.14 -0.90 -2.53 | 0.01 -0.01 0.08 | 0.03 0.00 | 2.48 2.48", "Al4 | 3.13 -2.72 0.01 | 0.02 0.07 -0.03 | 0.03 0.00 | 2.48 2.48", "Al5 | 4.74 0.03 0.01 | -0.06 -0.05 -0.03 | 0.03 0.00 | 2.48 2.48", "Al6 | 1.58 -0.01 4.91 | 0.00 0.00 -0.06 | 0.00 0.00 | 2.48 2.48", "N8 | 1.59 -0.01 6.83 | 0.00 0.00 -0.02 | 0.00 0.00 | -2.48 -2.48"]}, "curves_in_HSE06": {"columns": "x | Q in u½Å | the cell's energy in eV above its own minimum, of B_Al–v_Al(0) | of B_Al–v_Al(-1). Brackets mark a point that the curve leaves out, as one charge's electrons are changing their state there or before it, and a dash one that wasn't obtained.", "points": ["-2.58 | -2.78 | 2.599 | –", "-1.88 | -2.04 | 1.399 | –", "-1.23 | -1.32 | 0.596 | –", "-0.59 | -0.63 | 0.138 | (0.815)", "0.00 | 0.00 | 0.000 | 0.454", "0.25 | 0.27 | 0.026 | 0.270", "0.50 | 0.54 | 0.102 | 0.124", "0.75 | 0.81 | 0.231 | 0.032", "1.00 | 1.08 | 0.413 | 0.000", "1.53 | 1.65 | 0.973 | 0.149", "2.06 | 2.22 | 1.782 | 0.610", "2.59 | 2.79 | (2.851) | 1.409", "3.13 | 3.38 | – | 2.610"]}, "host_crystal": {"primitive_cell_Å": ["3.1071 0.0000 0.0000", "-1.5536 2.6908 0.0000", "0.0000 0.0000 4.9789"], "supercell_matrix": [[-4, 0, 0], [1, -2, 2], [2, 5, 0]], "nearest_image_Å": 12.4, "means_over_directions_in_r²SCAN": {"optical_permittivity": 4.24, "static_permittivity": 8.23, "mean_longitudinal_optical_phonon_meV": 113}, "masses_of_one_band_and_valley_in_HSE06": {"electron": {"density_of_states": 0.3, "harmonic_mean": 0.3}, "hole": {"density_of_states": 1.6, "harmonic_mean": 0.64}}}, "notes_on_the_results": {"notes_with_values_in_HSE06_unless_they_name_another_method": ["In the search for starts B_Al–v_Al(0) had another spin within 0.1 eV, so its spin is undecided.", "In DD-r²SCAN the carrier moves to other atoms on the way to the valence band, and the curves follow it. Its first orbital might give a lower barrier."]}, "run_times": ["HSE06 relaxation and search for lower electronic states in our DFT code, 3 runs (159 atoms): 26 to 39 s each on one H100.", "HSE06 in our DFT code: both charges' relaxations, the points of both curves, and the searches for lower electronic states (159 atoms): 194 s on one H100.", "HSE06 relaxation of the perfect supercell, and band edges in the primitive cell, in our DFT code (160 atoms): 16 s on one H200.", "HSE06 electron–phonon couplings with the band edges in our DFT code (159 atoms): 97 s on one H100.", "DD-r²SCAN in our DFT code: both charges' relaxations, the points of both curves, and the searches for lower electronic states (159 atoms): 200 s on one H100.", "DD-r²SCAN relaxation of the perfect supercell, and band edges in the primitive cell, in our DFT code (160 atoms): 17 s on one H200.", "HISS in our DFT code: both charges' relaxations, the points of both curves, and the searches for lower electronic states (159 atoms): 224 s on one H100.", "HISS relaxation of the perfect supercell, and band edges in the primitive cell, in our DFT code (160 atoms): 34 s on one H200.", "r²SCAN in our DFT code: both charges' relaxations, the points of both curves, and the searches for lower electronic states (159 atoms): 561 s on 32 vCPUs (Intel Xeon 6975P-C).", "r²SCAN relaxation of the perfect supercell, and band edges in the primitive cell, in our DFT code (160 atoms): 12 s on one H200."]}